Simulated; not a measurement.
{"formula": "RbSbSiS4", "space_group": "P2_1/m", "property": "relaxed structure and formation energy", "method": {"name": "r²SCAN+rVV10", "program": "dft"}, "notes": ["A learned potential took the relaxation's first steps, and DFT finished it. No distortion of lower symmetry was looked for, except any that an order of spins or orbitals brings, so the crystal may be unstable against one.", "The values with spin–orbit coupling rest on a further run, with no atom moved. All the others leave it out.", "The hull is built from a list of measured and predicted phases of these elements, in the same method. Most of those were relaxed by a learned potential and then loosely by DFT, which in a few left the potential's cell as it was.", "A label such as S1 counts that element's sites, in the structure's order.", "The gap in r²SCAN+rVV10 is typically 20 to 30% too narrow, by our tests."], "structure": {"cell": {"a": 6.573, "b": 6.653, "c": 9.007, "beta": 109.5}, "sites": [["Rb", "2e", 0.2196, 0.25, 0.4448], ["Sb", "2e", 0.2715, 0.25, 1.0017], ["Si", "2e", 0.7325, 0.25, 0.8218], ["S", "2e", 0.9112, 0.25, 0.6727], ["S", "2e", 0.9279, 0.25, 0.0676], ["S", "4f", 0.4816, 0.4975, 0.216]], "relaxed_in": "r²SCAN+rVV10", "before_relaxation": {"source": "a calculated one from the Alexandria database", "space_group": "P2_1/m", "cell": {"a": 6.876, "b": 6.747, "c": 9.116, "beta": 108.25}, "sites": [["Rb", "2e", 0.2224, 0.25, 0.4482], ["Sb", "2e", 0.2615, 0.25, 0.9966], ["Si", "2e", 0.747, 0.25, 0.8291], ["S", "2e", 0.9249, 0.25, 0.6821], ["S", "2e", 0.9354, 0.25, 0.0691], ["S", "4f", 0.459, 0.5009, 0.2071]]}}, "values": {"formation_energy_eV_per_atom": -0.853, "energy_above_hull_meV_per_atom": 23, "cohesive_energy_eV_per_atom": 3.82, "band_gap_eV": 2.07, "gap_is_direct": false, "least_direct_gap_eV": 2.22, "density_g_per_cm3": 3.25, "volume_Å3_per_atom": 26.52, "magnetic_order": "none", "formation_energy_with_spin_orbit_eV_per_atom": -0.849, "band_gap_with_spin_orbit_eV": 2.04, "least_direct_gap_with_spin_orbit_eV": 2.19, "dimensions_of_bonding": 3, "is_polar": false, "nearest_neighbours_Å": {"Si–S": 2.06, "Sb–S": 2.52, "Rb–S": 3.3}, "neighbours": {"Rb": "8 S at 3.30 to 3.51 Å", "Sb": "4 S (1 at 2.52, 2 at 2.56 and 1 at 3.12 Å) [SbS₃ trigonal pyramid; 2 more S at 3.38 Å]", "Si": "4 S (1 at 2.06, 2 at 2.14 and 1 at 2.16 Å) [SiS₄ tetrahedron, angles 103 to 113°]", "S1": "1 Si at 2.06 Å, 1 Sb at 3.12 Å and 3 Rb (1 at 3.33 and 2 at 3.51 Å)", "S2": "1 Si at 2.16 Å, 1 Sb at 2.52 Å (Si–S–Sb 92°) and 1 Rb at 3.30 Å", "S3": "1 Si at 2.14 Å, 1 Sb at 2.56 Å (Si–S–Sb 103°) and 2 Rb at 3.47 and 3.51 Å"}, "shortest_distances_of_other_pairs_Å": {"Sb–Si": 3.37, "Rb–Si": 3.91}, "lowest_mixture_of_other_formulas": [{"formula": "Rb2Si2S5", "space_group": "C2/c", "share_of_atoms": 0.643, "formation_energy_eV_per_atom": -1.181, "structure_is_by_analogy": true}, {"formula": "Sb2S3", "space_group": "Pnma", "share_of_atoms": 0.357, "formation_energy_eV_per_atom": -0.319, "structure_is_from": "the Materials Project"}], "energy_above_that_mixture_meV_per_atom": 20}, "notes_on_the_results": {"notes": ["Through its 4 S, Sb shares an edge with 1 Si, and corners with 2 Si. Through its 4 S, Si shares an edge with 1 Sb, and corners with 2 Sb. That count leaves out Rb.", "The formation energy is relative to bcc Rb, rhombohedral Sb, diamond Si and orthorhombic S₈.", "The crystal lies 23 meV per atom above another structure of this formula, one from our own calculations in space group P2_1. That structure has a formation energy of −0.876 eV per atom and 26.6 Å³ per atom, and is listed with 14 atoms in its primitive cell. On its own mesh of k-points, that structure's gap is 2.3 eV in r²SCAN+rVV10.", "No moments survive from a start with parallel spins.", "The band gap is indirect, from a point near k = (0.5, 0.25, 0) to the zone-boundary point k = (0.5, 0, −0.5). The least direct gap lies at the zone-boundary point k = (0.5, 0, 0). Here k is in the reciprocal axes of the conventional cell."], "on_the_method": {"known_error": "On compounds with a large volume per atom in our tests, it missed measured formation enthalpies by 0.06 eV per atom and volumes by 1.7% on average. Its competing phases and elements may have used any of our builds. Put on one zero, their energies agreed within 0.13 meV per atom in nine of ten, but about one magnetic run in fifty ended in another state."}}, "run_times": {"relaxation_and_ground_state": ["The learned potential PET-MAD, first guess at the structure, which DFT may not use (14 atoms): 9 s on 4 vCPUs (Intel Xeon).", "r²SCAN+rVV10 single point, 2 runs (14 atoms): 11 s (3×3×3 k-mesh) and 19 s (24 k-points, spin-polarised) on 4 vCPUs (Intel Xeon).", "r²SCAN+rVV10 single point (14 atoms, 96 k-points): 7 s on 16 vCPUs (Intel Xeon).", "r²SCAN+rVV10 relaxation (14 atoms, 24 k-points, 9 steps): 8 s on 16 vCPUs (AMD EPYC).", "r²SCAN+rVV10 single point with band energies, 2 runs (14 atoms, 24 k-points): 5 s (bands at 29 k-points) and 9 s (bands at 76 k-points) on 16 vCPUs (Intel Xeon).", "r²SCAN+rVV10+SOC single point with band energies (14 atoms, 3×3×3 k-mesh, bands at 15 k-points): 8 s on 16 vCPUs (Intel Xeon).", "Together these used 12 vCPU-minutes."]}}